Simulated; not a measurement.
{"title": "A matched pair for the selective deposition of Ru: Ru(tmm)(CO)₃, with Hacac as the inhibitor, on Si₃N₄ and on SiO₂", "precursor": "Ru(tmm)(CO)₃ [tricarbonyl(trimethylenemethane)ruthenium]", "inhibitor": "Hacac [acetylacetone (enol)]", "series": ["Selective deposition: Ru(tmm)(CO)₃ [tricarbonyl(trimethylenemethane)ruthenium], after Hacac [acetylacetone (enol)], on two surfaces. The first is each member in turn, and the second is amorphous SiO₂ with 4.1 OH per nm²", "Selective deposition: Ru(tmm)(CO)₃ [tricarbonyl(trimethylenemethane)ruthenium], after each inhibitor, on two surfaces. The first is amorphous Si₃N₄ with 4.3 NH₂ and 4.3 NH per nm², and the second is amorphous SiO₂ with 4.1 OH per nm²"], "method": "Plane-wave PAW DFT, on periodic slabs. Learned potentials quenched any glass and proposed the poses and paths, and r²SCAN+rVV10 refined the lowest, so it gives the structures, bond lengths and charges. The other functionals' energies are single points on those structures, with hybrids only where the slab has a gap. A lower pose or path may exist, and only a few sorts of first reaction were searched. On a layer those were up to three sorts at what is left of the surface, and one attack on the inhibitor.", "known_errors": "Such calculations failed our test of whether they predict a measured selectivity. A kinetic rule, which we fixed beforehand, turned their energies into a call of growth on one surface, on the other, or with no selectivity. It was right for 22 of 50 published cases (44%), where always saying “no selectivity” is right for 25. Of the 25 selective cases it got 6 and had 3 backwards, and it called 9 of the other 25 selective. Where all the functionals agreed it was right for 19 of 38. On 24 further cases it got 11, as does that same guess. This tests the slabs, the energies and that rule together, and says nothing of any one energy's accuracy. The simpler comparisons of rates that are given here weren't tested themselves, and neither they nor the methods' agreement should be read as a forecast of whether or where a film grows. Each surface is one small, ideal patch, which is taken to stay as it is. A rate is that of the most reactive site that was found, however scarce, so a face with few such sites can seem as reactive as one with many. Steps, grain boundaries, dirt, later reactions, the precursor's decomposition in the gas and the growth of nuclei are left out, so a ratio of first steps' rates isn't a film's selectivity. This method's transition states missed our check against measurements: r²SCAN+rVV10 put 18 of 19, mostly of small molecules on silicon and metals, lower against the gas than experiments do, and was off by 0.38 eV on average (76% of their mean size, or 3.7 decades in a rate at 250 °C), and rev-vdW-DF2 by 0.30 eV (59%). A second check judged r²SCAN+rVV10's mean errors by pass marks that we fixed beforehand. Its measurements are mostly of small molecules, and its desorptions mostly of weakly bound ones, near 200 K. The 55 free-energy barriers to desorption from metals were 22% off, mostly too high, which passes, but is no better than guessing one value for all (rev-vdW-DF2 was 30% off, mostly too low, and misses). Without Au and Ag r²SCAN+rVV10's error is 32%, which would miss. The 31 on bare oxides and graphite were 18% off, which passes (rev-vdW-DF2 was 29% off, and misses). The 20 prefactors of desorption were 1.5 decades off, mostly too high, which only just passes, but is no better than guessing one value for all. The 16 free-energy barriers to a first reaction on metals were 26% off, mostly too low, which misses (rev-vdW-DF2 was 26% off, mostly too low, and misses). The 14 free-energy barriers to a layer's decomposition on metals were 51% off, mostly too high, which misses, and is no better than guessing one value for all (rev-vdW-DF2 was 50% off, and misses). The worst was four times too high, in a perfect layer that left its fragments no free site, and 3 more layers gave no value. The 10 chances that a precursor reacts at a collision were 4.2 decades off, too high in 8, which misses, and is no better than guessing one value for all (rev-vdW-DF2 was 4.0 decades off, too high in 8, and misses). About half of those references are our estimates from the dose that saturates a face, whereas the calculation is for its best site. The 12 chances that H₂ or CH₄ reacts at a collision with a metal were 1.6 decades off, too high in 12, which passes (rev-vdW-DF2 was 1.0 decades off, too high in 10, and passes). The 43 full layers' densities were 27% off, which misses. On metals the outcome was right for 42 of 43 molecules that react on heating, and 18 of 27 that leave whole, which misses. Another 5 of its slowest cases hadn't ended. No rate was checked for a precursor of Mo, Ru or Hf, on a native oxide, or for any precursor on a layer. The Si₃N₄ slab isn't in its lowest form. The values here count from the slab as it was prepared, unless they say otherwise. The SiO₂ slab isn't in its lowest form. The values here count from the slab as it was prepared, unless they say otherwise.", "definitions": "Energies are electronic ones, in eV, with no zero-point term. A binding energy, a top and a reaction energy count from the surface and the molecule apart, and are negative where they lie lower. A reaction's top is its highest saddle, or what stands in for one, and its products may lie higher still. Its barrier is that top above the whole molecule's bound state, as it's given. No barrier was searched between that state and the gas or a path's start, so the desorption barrier is taken as the binding's size. A reaction's values are those of the site where its path was followed, and its product may lie lower at another. A table of the fastest reaction's rates takes each method's own fastest at each temperature. But on a layer each reaction's way in from the gas was followed too, and gives the top where it's the harder step. A star marks what is bound to the surface, and ·H a molecule or ligand that has taken up a hydrogen.", "rates": {"about": "Rates are by transition-state theory, from each named method's energies on r²SCAN+rVV10's structures, with a value for each temperature. The spread is the range of the methods' logarithms. rev-vdW-DF2 and optB88-vdW are close kin, so their agreement shows little. Gases are ideal, with their translation, rigid rotation, symmetry number and spin. Calculated vibrations are r²SCAN+rVV10's harmonic ones, of the whole molecule and of the surface's light atoms that it engages. A small imaginary one counts as real, and any under 50 cm⁻¹ is raised to that. Estimated vibrations come from a rule of ours, which turns a gas's rigid motions into soft vibrations and is fitted to calculated ones, so their prefactors are only typical ones. On 919 calculated states, most of them outside that fit, it misses the free energy's thermal part by 12% on average (about 13-fold in a rate at 280 °C), and by far more with bulky ligands, so it's shifted to match a like calculated state where there is one. Every site is taken to cover 0.2 nm², to match the calculated one, to ignore its neighbours and to trap each molecule that strikes it while it's empty. Desorption follows from that by detailed balance. “At once” marks a constant over kT/h, about 10¹³ s⁻¹, where this theory fails and no spread is given. A reaction's rate is how fast an unreacted site is converted for good, if that were its only reaction. A product can fall back until its by-product leaves, or until a further step uses it up, which is assumed to take a second. Only the time that a site spends unreacted is counted, so a rate can exceed that step's. The rate includes the wait for a molecule, so it can't exceed the collisions, and methods that all reach that limit may still differ on the barrier. Tunnelling, other conformers and a weakly bound molecule's free gliding are left out, so the spread isn't the whole error. These are single steps on an ideal face, and not rates of growth.", "celsius": [150, 250, 350], "pressures_Pa": {"precursor": 10, "inhibitor": 100}}, "surfaces": {"Si₃N₄": {"is": "amorphous Si₃N₄ with 4.3 NH₂ and 4.3 NH per nm²", "note": "This is one patch of 1.2 nm² of one glass, whose sites differ from each other and from other patches'. Its top has tetrahedra that share an edge, which may be unusually reactive.", "slab's_band_edges_from_the_vacuum_eV": {"r²SCAN+rVV10": {"highest_filled": -4.53, "lowest_empty": -0.76}, "HSE06-D3(BJ)": {"highest_filled": -5.15, "lowest_empty": -0.75}}}, "SiO₂": {"is": "amorphous SiO₂ with 4.1 OH per nm²", "note": "This is one patch of 1.5 nm² of one glass, whose sites differ from each other and from other patches'. It has strained small rings, and hollows about 5 Å deep.", "its_form_here": "These are the values of another form of the surface, 0.02 eV below the prepared one in r²SCAN+rVV10, to which it relaxed once a molecule was taken off.", "slab's_band_edges_from_the_vacuum_eV": {"r²SCAN+rVV10": {"highest_filled": -7.92, "lowest_empty": -1.73}, "HSE06-D3(BJ)": {"highest_filled": -8.86, "lowest_empty": -1.55}}}}, "precursor_on_the_clean_surfaces": {"Si₃N₄": {"cell": "1.16 nm², 105 atoms before the gas, 1×1 k-points and 540 eV", "whole_molecule": {"held_by": "no bond or hydrogen bond, going by distances", "shortest_distances_Å": {"its H to the face's N": 2.42}, "bader_charge_of_the_bound_molecule_e": -0.03, "binding_energy_eV": {"r²SCAN+rVV10": -0.68, "rev-vdW-DF2": -0.58, "optB88-vdW": -0.78, "HSE06-D3(BJ)": -0.76, "ωB97M-V": -0.72, "spread": "0.20 eV (29%)"}, "vibrations": "calculated", "desorption": {"log10_prefactor_per_second_at_250_C": 17.0, "log10_rate_constant_per_second": {"r²SCAN+rVV10": [10.3, 11.6, 12.4], "rev-vdW-DF2": [11.5, 12.6, "at once"], "optB88-vdW": [9.1, 10.6, 11.7], "HSE06-D3(BJ)": [9.3, 10.8, 11.8], "ωB97M-V": [9.8, 11.2, 12.1], "spread": [2.4, 2.0, null]}}}, "fastest_reaction_by_r²SCAN+rVV10_at_250_C": {"equation": "Ru(tmm)(CO)₃ → Ru(tmm)(CO)₂* + CO", "sort": "loss of its CO to the gas", "lengths_at_its_top_Å": {"Ru–C, parting": 2.59, "Ru–N, forming": 2.79}, "barrier_eV": {"r²SCAN+rVV10": 1.6, "rev-vdW-DF2": 1.56, "optB88-vdW": 1.49, "HSE06-D3(BJ)": 1.6, "ωB97M-V": 1.57, "spread": "0.11 eV (7%)"}, "top_eV": {"r²SCAN+rVV10": 0.92, "rev-vdW-DF2": 0.98, "optB88-vdW": 0.71, "HSE06-D3(BJ)": 0.84, "ωB97M-V": 0.85, "spread": "0.27 eV (29%)"}, "reaction_energy_with_the_by_product_in_the_gas_eV": {"r²SCAN+rVV10": 0.4, "rev-vdW-DF2": 0.5, "optB88-vdW": 0.27, "HSE06-D3(BJ)": 0.17, "ωB97M-V": 0.06, "spread": "0.44 eV (110%)"}, "desorption_barrier_of_the_by_product_eV": {"r²SCAN+rVV10": 0.23, "rev-vdW-DF2": 0.2, "optB88-vdW": 0.27, "HSE06-D3(BJ)": 0.23, "ωB97M-V": 0.22, "spread": "0.07 eV (30%)"}, "vibrations": "calculated", "log10_prefactor_per_second_at_250_C": 13.0}, "log10_rate_of_the_fastest_reaction_per_site_per_second": {"r²SCAN+rVV10": [-10.4, -9.6, -8.1], "rev-vdW-DF2": [-11.8, -10.3, -8.6], "optB88-vdW": [-8.9, -7.6, -6.4], "HSE06-D3(BJ)": [-9.7, -8.9, -7.5], "ωB97M-V": [-10.1, -9.0, -7.6], "spread": [2.9, 2.7, 2.2]}, "other_reactions": [{"equation": "N–H* + Ru(tmm)(CO)₃ → N–Ru(CO)₃(tmm·H)*", "doubts": ["Some of these results are doubtful; see the notes after them."], "r²SCAN+rVV10": {"top_eV": 0.37, "reaction_energy_eV": -0.41}, "notes_on_the_results": {"doubts": ["At 250 °C its product mostly falls back.", "Its saddle is very loose, or another motion's.", "Its reaction energy is that of a lower form of the product, to which no way was calculated."]}}, {"equation": "Ru(tmm)(CO)₃ → RuC₇H₆O₃(NH₂)*, with what it took from the face in brackets", "r²SCAN+rVV10": {"top_eV": 0.96, "reaction_energy_eV": -0.61}}]}, "SiO₂": {"cell": "1.45 nm², 101 atoms before the gas, 1×1 k-points and 540 eV", "whole_molecule": {"held_by": "1 hydrogen bond between its O and the face's H", "shortest_distances_Å": {"its O to the face's H": 2.04}, "bader_charge_of_the_bound_molecule_e": 0.04, "binding_energy_eV": {"r²SCAN+rVV10": -0.86, "rev-vdW-DF2": -0.73, "optB88-vdW": -1.06, "HSE06-D3(BJ)": -0.93, "ωB97M-V": -0.89, "spread": "0.33 eV (38%)"}, "vibrations": "calculated", "desorption": {"log10_prefactor_per_second_at_250_C": 17.6, "log10_rate_constant_per_second": {"r²SCAN+rVV10": [8.8, 10.5, 11.6], "rev-vdW-DF2": [10.3, 11.7, 12.7], "optB88-vdW": [6.3, 8.5, 9.9], "HSE06-D3(BJ)": [7.9, 9.8, 11.0], "ωB97M-V": [8.4, 10.2, 11.4], "spread": [4.0, 3.2, 2.8]}}}, "fastest_reaction_by_r²SCAN+rVV10_at_250_C": {"equation": "O–H* + Ru(tmm)(CO)₃ → O–Ru(CO)₃(tmm·H)*", "doubts": ["Some of these results are doubtful; see the notes after them."], "sort": "addition of the face's O–H to its tmm ligand and its Ru", "lengths_at_its_top_Å": {"O–H, parting": 1.51, "H–C, forming": 1.3, "Ru–O, forming": 3.41}, "bader_charge_of_the_gas's_atoms_at_its_end_e": 0.73, "barrier_eV": {"r²SCAN+rVV10": 1.03, "rev-vdW-DF2": 0.96, "optB88-vdW": 0.96, "HSE06-D3(BJ)": 1.05, "ωB97M-V": 1.02, "spread": "0.09 eV (9%)"}, "top_eV": {"r²SCAN+rVV10": 0.17, "rev-vdW-DF2": 0.24, "optB88-vdW": -0.1, "HSE06-D3(BJ)": 0.12, "ωB97M-V": 0.13, "spread": "0.34 eV (200%)"}, "reaction_energy_eV": {"r²SCAN+rVV10": -1.23, "rev-vdW-DF2": -1.05, "optB88-vdW": -1.39, "HSE06-D3(BJ)": -1.19, "ωB97M-V": -1.33, "spread": "0.34 eV (28%)"}, "vibrations": "calculated", "log10_prefactor_per_second_at_250_C": 12.0, "notes_on_the_results": {"doubts": ["By r²SCAN+rVV10 at 250 °C its product mostly falls back, so its rate rests on the assumed further step, and would be higher if that is quicker.", "Its reaction energy is that of a lower form of the product, to which no way was calculated."]}}, "log10_rate_of_the_fastest_reaction_per_site_per_second": {"r²SCAN+rVV10": [-3.4, -3.8, -5.5], "rev-vdW-DF2": [-4.3, -5.5, -6.9], "optB88-vdW": [-0.3, -2.2, -4.2], "HSE06-D3(BJ)": [-2.8, -4.1, -5.8], "ωB97M-V": [-3.0, -3.0, -4.6], "spread": [4.0, 3.3, 2.7]}, "other_reactions": [{"equation": "Ru(tmm)(CO)₃ → Ru(tmm)(CO)₂* + CO", "doubts": ["Some of these results are doubtful; see the notes after them."], "r²SCAN+rVV10": {"top_eV": 1.03, "reaction_energy_with_the_by_product_in_the_gas_eV": 0.93}, "notes_on_the_results": {"doubts": ["Its saddle is very loose, or another motion's."]}}]}}, "inhibitor_on_the_clean_surfaces": {"Si₃N₄": {"cell": "1.16 nm², 105 atoms before the gas, 1×1 k-points and 540 eV", "whole_molecule": {"held_by": "2 hydrogen bonds between its O and the face's H", "shortest_distances_Å": {"its O to the face's H": 2.11}, "bader_charge_of_the_bound_molecule_e": 0.0, "binding_energy_eV": {"r²SCAN+rVV10": -0.72, "rev-vdW-DF2": -0.67, "optB88-vdW": -0.85, "HSE06-D3(BJ)": -0.76, "ωB97M-V": -0.76, "spread": "0.18 eV (25%)"}, "vibrations": "calculated", "desorption": {"log10_prefactor_per_second_at_250_C": 17.4, "log10_rate_constant_per_second": {"r²SCAN+rVV10": [10.2, 11.6, 12.5], "rev-vdW-DF2": [10.8, 12.0, 12.9], "optB88-vdW": [8.6, 10.3, 11.4], "HSE06-D3(BJ)": [9.7, 11.2, 12.2], "ωB97M-V": [9.6, 11.1, 12.1], "spread": [2.2, 1.7, 1.5]}}}, "fastest_reaction_by_r²SCAN+rVV10_at_250_C": {"equation": "NH₂* + Hacac → acac* + NH₃ (one of its paths)", "doubts": ["Its top is the highest structure on the lowest way through all that DFT's search calculated, and may be no true saddle.", "Some of these results are doubtful; see the notes after them."], "sort": "condensation of its O–H with the face's N–H group", "lengths_at_its_top_Å": {"O–H, parting": 1.83, "H–N, forming": 1.02, "Si–O, forming": 1.73}, "barrier_eV": {"r²SCAN+rVV10": 1.0, "rev-vdW-DF2": 1.08, "optB88-vdW": 1.03, "HSE06-D3(BJ)": 1.06, "ωB97M-V": 0.92, "spread": "0.16 eV (16%)"}, "top_eV": {"r²SCAN+rVV10": 0.28, "rev-vdW-DF2": 0.41, "optB88-vdW": 0.19, "HSE06-D3(BJ)": 0.3, "ωB97M-V": 0.15, "spread": "0.26 eV (93%)"}, "vibrations": "calculated", "log10_prefactor_per_second_at_250_C": 11.9, "notes_on_the_results": {"doubts": ["An approximate top stands in for its transition state, so its rate is rough."]}}, "log10_rate_of_the_fastest_reaction_per_site_per_second": {"r²SCAN+rVV10": [-5.2, -4.3, -3.7], "rev-vdW-DF2": [-6.7, -5.5, -4.7], "optB88-vdW": [-4.1, -3.4, -2.9], "HSE06-D3(BJ)": [-5.5, -4.5, -3.8], "ωB97M-V": [-3.7, -3.1, -2.6], "spread": [3.0, 2.4, 2.1]}, "other_reactions": [{"equation": "Hacac → acac* + H*, by O–H scission, opening one of the face's Si–N bonds", "r²SCAN+rVV10": {"top_eV": -0.42}, "notes_on_the_results": {"doubts": ["At 250 °C its product mostly falls back."]}}, {"equation": "NH₂* + Hacac → acac* + NH₃ (one of its paths)", "r²SCAN+rVV10": {"top_eV": 0.28, "the_same_with_the_product_settled_to_a_lower_form_which_the_rates_do_not_use_eV": -0.2}}]}, "SiO₂": {"cell": "1.45 nm², 101 atoms before the gas, 1×1 k-points and 540 eV", "whole_molecule": {"held_by": "1 hydrogen bond between its O and the face's H", "shortest_distances_Å": {"its O to the face's H": 1.67}, "bader_charge_of_the_bound_molecule_e": 0.05, "binding_energy_eV": {"r²SCAN+rVV10": -1.15, "rev-vdW-DF2": -1.07, "optB88-vdW": -1.32, "HSE06-D3(BJ)": -1.18, "ωB97M-V": -1.15, "spread": "0.25 eV (22%)"}, "vibrations": "calculated", "desorption": {"log10_prefactor_per_second_at_250_C": 18.1, "log10_rate_constant_per_second": {"r²SCAN+rVV10": [5.5, 7.9, 9.5], "rev-vdW-DF2": [6.5, 8.7, 10.2], "optB88-vdW": [3.5, 6.3, 8.2], "HSE06-D3(BJ)": [5.1, 7.6, 9.3], "ωB97M-V": [5.5, 7.9, 9.6], "spread": [3.0, 2.4, 2.0]}}}, "fastest_reaction_by_r²SCAN+rVV10_at_250_C": {"equation": "OH* + Hacac → acac* + H₂O", "doubts": ["Some of these results are doubtful; see the notes after them."], "sort": "condensation of its O–H with the face's O–H group", "lengths_at_its_top_Å": {"O–H, parting": 1.37, "Si–O, parting": 1.82, "H–O, forming": 1.07, "Si–O, forming": 1.77}, "barrier_eV": {"r²SCAN+rVV10": 1.35, "rev-vdW-DF2": 1.36, "optB88-vdW": 1.5, "HSE06-D3(BJ)": 1.45, "ωB97M-V": 1.43, "spread": "0.15 eV (11%)"}, "top_eV": {"r²SCAN+rVV10": 0.2, "rev-vdW-DF2": 0.3, "optB88-vdW": 0.18, "HSE06-D3(BJ)": 0.27, "ωB97M-V": 0.28, "spread": "0.12 eV (60%)"}, "desorption_barrier_of_the_by_product_eV": {"r²SCAN+rVV10": 0.53, "rev-vdW-DF2": 0.36, "optB88-vdW": 0.45, "HSE06-D3(BJ)": 0.33, "ωB97M-V": 0.49, "spread": "0.20 eV (38%)"}, "vibrations": "calculated", "log10_prefactor_per_second_at_250_C": 11.8, "notes_on_the_results": {"doubts": ["A stretch of its way has no located saddle, and a higher one may lie there."]}}, "log10_rate_of_the_fastest_reaction_per_site_per_second": {"r²SCAN+rVV10": [-4.3, -3.6, -3.2], "rev-vdW-DF2": [-5.4, -4.6, -4.0], "optB88-vdW": [-4.3, -3.5, -3.0], "HSE06-D3(BJ)": [-4.3, -4.2, -3.7], "ωB97M-V": [-4.2, -4.0, -3.8], "spread": [1.2, 1.1, 1.0]}, "other_reactions": [{"equation": "Hacac → acac* + H*, by O–H scission, opening one of the face's Si–O bonds", "r²SCAN+rVV10": {"top_eV": 0.27}, "notes_on_the_results": {"doubts": ["At 250 °C its product mostly falls back."]}}]}}, "inhibitor_layers": {"Si₃N₄": {"form": "a layer of C₅H₇O₂ from Hacac, held by O–Si bonds, in place of some of the face's NH₂ (Hacac + NH₂* → C₅H₇O₂* + NH₃)", "molecules_in_the_cell": 4, "molecules_per_nm2": 3.4, "height_Å": 4.0, "bonds_to_the_face": {"O–Si": {"for_each_molecule": 1.0, "mean_Å": 1.68}}, "hydrogen_bonds": {"the face's N–H to its O": {"for_each_molecule": 1.0, "mean_Å": 2.02}}, "share_of_the_face_hidden_from_above": 0.93, "widest_opening_from_above_Å": 1.2, "widest_opening_with_one_missing_Å": 3.9, "face's_protons_left_in_the_cell": {"N–H": 7}, "energy_of_adding_the_first_eV": {"r²SCAN+rVV10": -0.43, "rev-vdW-DF2": -0.37, "optB88-vdW": -0.56, "HSE06-D3(BJ)": -0.5, "ωB97M-V": -0.58, "spread": "0.21 eV (49%)"}, "notes_on_the_results": {"doubts": ["By r²SCAN+rVV10 this form wouldn't be taken up in 100 s at 100 Pa and then stay for a second, between 100 and 300 °C, so the layer may not form."]}}, "SiO₂": {"doubts": ["Some of these results are doubtful; see the notes after them."], "molecules_in_the_cell": 1, "molecules_per_nm2": 0.7, "height_Å": 4.3, "bonds_to_the_face": {"O–Si": {"for_each_molecule": 2.0, "mean_Å": 1.82}}, "hydrogen_bonds": {"the face's O–H to its O": {"for_each_molecule": 1.0, "mean_Å": 1.97}}, "share_of_the_face_hidden_from_above": 0.24, "widest_opening_from_above_Å": 8.0, "face's_protons_left_in_the_cell": {"O–H": 7}, "energy_of_adding_the_first_eV": {"r²SCAN+rVV10": -1.19, "rev-vdW-DF2": -1.0, "optB88-vdW": -1.19, "HSE06-D3(BJ)": -1.16, "ωB97M-V": -1.25, "spread": "0.25 eV (21%)"}, "notes_on_the_results": {"doubts": ["By r²SCAN+rVV10 this form wouldn't be taken up in 100 s at 100 Pa and then stay for a second, between 100 and 300 °C, so the layer may not form.", "The layer that we call full hides 24% of the face, not counting the face's own groups, and has an opening 8.0 Å wide. One more molecule can be added, and only our criterion on its energy stops the layer there."]}}}, "precursor_on_a_full_layer": {"Si₃N₄": "It isn't given here, since this layer isn't shown to stay at any of these temperatures, by any of the methods.", "SiO₂": "It wasn't calculated, since this layer isn't shown to stay at any of these temperatures, by any of the methods."}, "precursor_on_a_layer_with_one_molecule_missing": {"Si₃N₄": "It isn't given here, since this layer isn't shown to stay at any of these temperatures, by any of the methods.", "SiO₂": "It wasn't calculated, since this layer isn't shown to stay at any of these temperatures, by any of the methods."}, "comparison": {"about": "These are calculated steps on ideal slabs, and no forecast of whether or where a film grows, even where the methods agree. A rule that we built on such steps called 22 of 50 published cases of selective deposition rightly (44%), where always saying “no selectivity” gets 25. What follows comes from the same states as the rates above. The precursor's uptake is how often an empty site gains it for at least a second. Where the bound molecule stays that long, every collision is assumed to count, less any that a calculated saddle before that state turns back. Otherwise it's the collisions times the chance of its likeliest reaction that leaves its central atom there. It has a range where a product can fall back or carry that atom off, or where the whole molecule, if it ignored its neighbours, would fill most sites but leaves within a second, as the further step that uses that state up takes a second or no time. Where r²SCAN+rVV10 has a by-product leave within that second, its calculated exit is the further step, and gives no range. By our own criterion the inhibitor stays where a lone molecule takes the layer's form within 100 s at 100 Pa, and then can't return to the gas within a second. A form that loses an H to a metal, or an acidic one to a bare metallic nitride's N or a metal's adsorbed O (whose hop to the metal is assumed), stays instead unless it's over 0.2 eV uphill in free energy, with that H adsorbed or gone as H₂ at 0.1 Pa, and always where we lack the H's energy. The layer is then taken to be complete, unless heat removes one of its molecules, or takes one over the top of a scission on a metal (other than a β hydrogen's), within a second, which may only thin it, and the precursor then has no rate. Nor has it where a form that wouldn't last crosses such a top, or loses one of two fragments other than H, sooner than it returns to the gas. Otherwise, where no form stays the surface is taken to be clean, though a few molecules may still break there, and where only another form does, whose layer wasn't calculated, the precursor has no rate. A layer is full by our own cut-off on what a further molecule gains, and a missing molecule's site is as it was before the inhibitor came. Further bonds, cross-links and reactions of a molecule's leftover ligands are left out, and only a few sorts of loss were searched. A form that has given off a by-product is assumed not to return, though on a hydroxylated oxide it might, by taking a neighbouring OH's proton.", "the_inhibitor's_fate": {"Si₃N₄": {"r²SCAN+rVV10": ["reacts too slowly to stay", "reacts too slowly to stay", "reacts too slowly to stay"], "rev-vdW-DF2": ["reacts too slowly to stay", "reacts too slowly to stay", "reacts too slowly to stay"], "optB88-vdW": ["reacts too slowly to stay", "reacts too slowly to stay", "reacts too slowly to stay"], "HSE06-D3(BJ)": ["reacts too slowly to stay", "reacts too slowly to stay", "reacts too slowly to stay"], "ωB97M-V": ["reacts too slowly to stay", "reacts too slowly to stay", "reacts too slowly to stay"]}, "SiO₂": {"r²SCAN+rVV10": ["reacts too slowly to stay", "doesn't stay", "doesn't stay"], "rev-vdW-DF2": ["reacts too slowly to stay", "doesn't stay", "doesn't stay"], "optB88-vdW": ["reacts too slowly to stay", "doesn't stay", "doesn't stay"], "HSE06-D3(BJ)": ["reacts too slowly to stay", "doesn't stay", "doesn't stay"], "ωB97M-V": ["reacts too slowly to stay", "reacts too slowly to stay", "doesn't stay"]}}, "log10_of_the_precursor's_uptake_on_Si₃N₄_over_that_on_SiO₂": {"without the inhibitor": {"r²SCAN+rVV10": ["-7.0 to -2.2", "-5.8 to -0.8", "-5.3 to 1.5"], "rev-vdW-DF2": ["-7.5 to -1.5", "-6.5 to 0.7", "-5.2 to 2.9"], "optB88-vdW": ["-8.6 to -2.4", "-7.1 to -0.1", "-5.7 to 2.2"], "HSE06-D3(BJ)": ["-6.9 to -2.4", "-6.3 to -0.3", "-5.0 to 2.0"], "ωB97M-V": ["-7.1 to -4.7", "-5.9 to -3.3", "-5.0 to -0.7"], "spread": [3.2, 4.0, 3.6]}}, "at_250_C": {"the inhibitor": "By r²SCAN+rVV10, on Si₃N₄ the inhibitor reacts too slowly to stay, and on SiO₂ it doesn't stay. On Si₃N₄ the inhibitor would react in about 10^4.3 s, so a longer dose or a slightly lower barrier would leave some of it. On Si₃N₄ the inhibitor's own barrier is rough, as its top is no saddle. On SiO₂ the inhibitor would react in about 10^3.6 s, so a longer dose or a slightly lower barrier would leave some of it.", "without the inhibitor": "By r²SCAN+rVV10, on Si₃N₄ the precursor is taken up by reacting (Ru(tmm)(CO)₃ → Ru(tmm)(CO)₂* + CO), at about 10^-10 s⁻¹, or at about 10^-5 s⁻¹ if the product of another path (N–H* + Ru(tmm)(CO)₃ → N–Ru(CO)₃(tmm·H)*), which can fall back, is used up at once. On SiO₂ the precursor is taken up by reacting (O–H* + Ru(tmm)(CO)₃ → O–Ru(CO)₃(tmm·H)*), at about 10^-4 s⁻¹. Its calculated uptake is left undecided between the two by r²SCAN+rVV10, rev-vdW-DF2, optB88-vdW and HSE06-D3(BJ), but at least tenfold faster on SiO₂ by ωB97M-V."}}, "run_times": {"about": "Measured hours of all the calculations that this pair draws on, most of which other records share. A card is a GPU.", "programs": ["dft", "dft", "PET-MAD-S 1.6.0", "simple-dftd3 1.7"], "r²SCAN+rVV10": {"core_hours": 290.97}, "rev-vdW-DF2": {"core_hours": 12.98}, "optB88-vdW": {"core_hours": 12.47}, "HSE06-D3(BJ)": {"core_hours": 4.19, "card_hours": 0.25}, "ωB97M-V": {"core_hours": 10.0, "card_hours": 0.5}, "searches, and other runs": {"core_hours": 382.71, "card_hours": 0.34}}}